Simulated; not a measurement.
{"formula": "Al2VO5", "space_group": "Cmcm", "property": "dielectric response", "method": {"name": "r²SCAN+U (U = 1 eV on V) finite displacements for the vibrations and the Born charges, by forces and Berry phases, and HSE06 perturbation theory for the electronic permittivity, at 0 K, in its magnetic order and averaged over that order's domains", "program": "dft", "known_error": "In our tests of this method on magnetic insulators in which HSE06 gave a value, most of them with a U, the electronic permittivity was typically 5% from the measured one (12 crystals, whose mean errors reached 10%), and the static one typically 7% (15, many measured at room temperature, whose mean errors reached 21%)."}, "notes": ["Perturbation theory here doesn't take r²SCAN with spin, so the electronic permittivity is HSE06's, on the same structure.", "The indices and the reflectance, at normal incidence, hold well below the gap and above the vibrations, and the polarisability is by Clausius and Mossotti's relation. A single permittivity is a mean over directions, and the single index and the reflectance follow from the mean electronic permittivity. The principal indices are listed lowest first, and the birefringence is their spread.", "Tensors have x along a and y in the plane of a and b, and a Born tensor is that of the atom at its site's listed position, with a row for each direction of the field. An element's sites are numbered in the structure's order.", "The listed frequencies are harmonic, at Γ and transverse, with each degenerate set given once. Stability away from Γ wasn't calculated.", "The remaining notes are on the crystal's structure and ground state.", "r²SCAN+U can choose the wrong magnetic order, or give one to a crystal that really has none.", "A U can give moments to a compound with one d electron that really has none, as it does the metal SrVO₃, and VO₂, whose ions really pair."], "caution": "Some of these results are doubtful; see the notes after them.", "values": {"static_permittivity": 17.2, "electronic_permittivity": 3.91, "ionic_permittivity": 13.3, "refractive_index": 1.98, "principal_refractive_indices": [1.901, 2.016, 2.016], "birefringence": 0.115, "reflectance_below_the_gap": 0.108, "electronic_polarisability_Å3_per_formula_unit": 9.45, "static_permittivity_tensor": [[19.5, 0, 0], [0, 8.6, 0], [0, 0, 23.5]], "electronic_permittivity_tensor": [[4.07, 0, 0], [0, 3.62, 0], [0, 0, 4.06]], "born_charges_e": [{"site": "Al", "mean": 3.17, "tensor": [[2.82, 0, 0], [0, 3.2, 0.04], [0, -0.26, 3.48]]}, {"site": "V", "mean": 4.73, "tensor": [[6.09, 0, 0], [0, 3.52, 0], [0, 0, 4.58]]}, {"site": "O1", "mean": -2.54, "tensor": [[-4.71, 0, 0], [0, -1.32, 0], [0, 0, -1.6]]}, {"site": "O2", "mean": -2.14, "tensor": [[-1.17, 0, 0], [0, -2.54, -0.84], [0, -1.13, -2.72]]}, {"site": "O3", "mean": -2.12, "tensor": [[-2.34, 0, 0], [0, -1.76, 0.42], [0, 0.19, -2.25]]}], "infrared_active_frequencies_cm-1": [137, 187, 234, 259, 300, 360, 361, 447, 463, 465, 507, 529, 553, 568, 673, 732, 750, 826], "permittivity_that_each_adds": [1.54, 3.12, 0.0, 3.72, 0.03, 0.21, 0.0, 0.39, 0.4, 0.06, 0.95, 0.53, 1.66, 0.01, 0.12, 0.21, 0.15, 0.18], "other_optical_frequencies_cm-1": [140, 142, 189, 216, 240, 260, 285, 296, 337, 350, 356, 383, 403, 415, 444, 472, 511, 517, 542, 555, 596, 605, 724, 804, 825, 890, 911], "highest_polar_longitudinal_frequency_cm-1": 944}, "structure": {"cell": {"a": 3.546, "b": 9.329, "c": 9.71}, "sites": [["Al", "8f", 0, 0.1411, 0.0552], ["V", "4c", 0, 0.8209, 0.25], ["O", "4c", 0, 0.2468, 0.25], ["O", "8f", 0, 0.0451, 0.6158], ["O", "8f", 0, 0.3122, 0.569]], "relaxed_in": "r²SCAN+U (U = 1 eV on V)", "starting_structure": "a calculated one from the Alexandria database"}, "ground_state": {"method": "r²SCAN+U", "program": "dft", "energy_above_hull_meV_per_atom": 41, "magnetic_order": "ferromagnetic", "kind_of_order_is_decided_in_this_method": false}, "notes_on_the_results": {"notes": ["Of the 13.3 that the ions add to the mean permittivity, 3.72 comes from the vibration at 259 cm⁻¹ (kinetic energy 65% O and 25% Al), 3.12 from that at 187 cm⁻¹ (70% V, 16% Al and 15% O) and 1.66 from that at 553 cm⁻¹ (83% O and 14% Al). The lowest vibration that adds 0.1 or more is at 137 cm⁻¹ (58% O and 42% Al), and adds 1.54. The polar vibrations' mean frequency, weighted by what each adds and taken over inverse squares, is 233 cm⁻¹.", "The lowest optical vibration's kinetic energy is 58% O and 42% Al, and the highest one's 86% O and 13% V.", "Where the gap without exact exchange is narrow or closed, as it is here, HSE06's electronic permittivity can be far off.", "The structure's symmetry forbids piezoelectricity.", "For comparison, the crystal was relaxed again and calculated wholly in PBEsol, with a U of 2.4 eV on V. Its volume there is 0.3% larger. That gives a mean electronic permittivity of 4.63 and a static one of 17.3, with the lowest vibration at 86 cm⁻¹. That relaxation, and any run in PBEsol with phonons or Berry phases, count in this record's times, but not in its values.", "The remaining notes are on the crystal's structure and ground state.", "The magnetic order is undecided, since the lowest states are too close to rank with confidence.", "The gap depends on the order: in r²SCAN+U and on the same k-points, another state, with opposed spins and no net moment, has a gap that is 0.11 eV wider."]}, "run_times": {"this_property": ["r²SCAN+U finite-difference Γ-point phonons with their ground state (16 atoms, 240 k-points, spin-polarised): 16 min on 16 vCPUs (AMD EPYC).", "r²SCAN+U single point with Berry-phase polarisation, 25 runs (16 atoms, 484 k-points, spin-polarised): 72 s to 3.3 min each on 16 vCPUs (AMD EPYC), summing to 61 min.", "HSE06 single point (16 atoms, 48 k-points, spin-polarised): 2.4 min on 16 vCPUs (AMD EPYC).", "HSE06 DFPT permittivity and Born charges with their ground state (16 atoms, 48 k-points, spin-polarised): 24 min on 32 vCPUs (AMD EPYC).", "PBEsol+U single point, 6 runs (16 atoms, spin-polarised): from 6 s (40 k-points, light settings) to 34 s (320 k-points) on 4 vCPUs (AMD EPYC), summing to 1.8 min.", "PBEsol+U search for the lowest filling of the orbitals, 2 runs (16 atoms, 24 k-points, spin-polarised, light settings): 8 to 36 s each on 4 vCPUs (AMD EPYC).", "PBEsol+U relaxation (16 atoms, 128 k-points, spin-polarised, 10 steps): 25 s on 16 vCPUs (AMD EPYC).", "PBEsol+U single point with band energies (16 atoms, 288 k-points, bands at 148 k-points, spin-polarised): 12 s on 16 vCPUs (AMD EPYC).", "PBEsol+U single point with band energies (16 atoms, 288 k-points, bands at 11 k-points, spin-polarised): 17 s on 4 vCPUs (AMD EPYC).", "PBEsol+U DFPT Γ-point phonons, permittivity and Born charges with their ground state (16 atoms, 288 k-points, 1,152-point k-mesh for the field's response in a reduced basis, 1,536-point k-mesh for the sum of the electric susceptibility, spin-polarised): 16 min on 16 vCPUs (AMD EPYC).", "Together these used 39 vCPU-hours."]}}